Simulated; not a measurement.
{"formula": "Rb2Pu3ZrO12", "space_group": "R-3", "property": "magnetic ordering temperature, exchange couplings and magnons", "method": {"name": "r²SCAN+U (U = 1 eV on Pu) fit to collinear orders' energies, with a classical Monte Carlo", "program": "The DFT code and UppASD 6.0.2", "known_error": "Our tests had too few crystals with such spins to give its error."}, "notes": ["The couplings are from the energies of collinear orders, with the relaxed crystal held. 18 runs were made, in cells of up to 36 atoms. The k-meshes have 18 to 27 points.", "The Curie–Weiss temperature is much rougher than an ordering temperature, and can have the wrong sign where couplings compete.", "With the same couplings, quantum spins S would have mean-field and Curie–Weiss temperatures (S + 1)/S times as large as these classical ones.", "With a U the couplings and magnons may still be too strong. Classical spins order too low, which can hide that in the temperature.", "The remaining notes are on the crystal's structure and ground state.", "An order of f orbitals can distort a crystal far more here than it really does.", "With spin–orbit coupling a gap in r²SCAN+U is usually too narrow, so it needn't be nearer the real one than the gap without.", "r²SCAN+U can choose the wrong magnetic order, or give one to a crystal that really has none."], "caution": "The crystal's structure or ground state is in some doubt; see the notes after the results.", "structure": {"cell": {"a": 7.847, "c": 18.493}, "sites": [["Rb", "6c", 0, 0, 0.3515], ["Pu", "9d", 0.5, 0, 0.5], ["Zr", "3a", 0, 0, 0], ["O", "18f", 0.0799, 0.5208, 0.6036], ["O", "18f", 0.0806, 0.5686, 0.8625]], "relaxed_in": "r²SCAN+U (U = 1 eV on Pu)", "starting_structure": "a calculated one from the Alexandria database"}, "values": {"curie_temperature_K": null}, "ground_state": {"method": "r²SCAN+U", "program": "dft", "energy_above_hull_meV_per_atom": 117, "magnetic_order": "ferromagnetic"}, "notes_on_the_results": {"notes": ["Because of the f moments of Pu, none of the figures below is given as a value.", "They are fitted to E = −Σ J e·e over pairs of unit vectors, so a positive J favours parallel spins. There are 9 couplings, out to 7.8 Å, which take in those of longer bonds. Of the couplings, 3 are too small to tell from none, and taken as none. The fit misses the energies by 0.02 meV per spin, where those energies span 8.2 meV per spin. The spins are Pu 2.0 μB, by the orders' net moments. Spin–orbit coupling is left out, and the functional describes the f moments of Pu badly, so what follows may be far from the truth.", "The chief couplings in meV, each with the first atom's number of such neighbours: Pu–Pu +2.51 (4 at 3.92 Å), +0.50 (4 at 6.57 Å), +0.01 (4 at 6.80 Å), −0.64 (2 at 7.65 Å), +0.15 (2 at 7.85 Å), +0.07 (2 at 7.85 Å).", "All of one atom's couplings add up to: Pu +11.3 meV.", "In the model this order is stable against every small turn, so no spiral, canting or other order lies lower.", "In a classical Monte Carlo (UppASD) it orders at 27 K, against 44 K in mean field. The Curie–Weiss temperature is +44 K for these classical spins.", "Magnons, by UppASD's linear spin-wave theory without anisotropy: their band is 19 meV wide, and the stiffness D of ħω = Dq² is 29 meV Å², the geometric mean of three principal values that run from 14 to 42. That is an exchange stiffness A of 0.21 pJ/m.", "The remaining notes are on the crystal's structure and ground state.", "The crystal's relaxation began in space group R-3m with 18 atoms in the primitive cell, and didn't keep that symmetry.", "The ground state's moments on plutonium are the spins alone, without the orbital moments that spin–orbit coupling brings. The real moments on plutonium, and their order, may be quite different, or they may vanish."]}, "run_times": {"this_property": ["r²SCAN+U single point, 17 runs (spin-polarised): from 20 s (18 atoms, 3×3×3 k-mesh) to 3.1 min (36 atoms, 18 k-points) on 16 vCPUs (Intel Xeon), summing to 24 min.", "r²SCAN+U single point (18 atoms, 3×3×3 k-mesh, spin-polarised): 41 s on 4 vCPUs (Intel Xeon).", "UppASD, classical Heisenberg Monte Carlo temperature scan with the model's ground state and spin waves (3 spins and 27 couplings per cell, supercells of some thousands of spins): 36 s on 16 vCPUs (AMD EPYC).", "Together these used 6.7 vCPU-hours."]}}